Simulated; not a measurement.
{"formula": "Ti3VO8", "space_group": "C222", "property": "infrared spectrum", "method": {"name": "r²SCAN+U (U = 1.4 eV on Ti and 1 eV on V), from the harmonic vibrations at Γ and the Born charges, with those charges from Berry phases, and with the electronic permittivity in HSE06", "program": "dft", "known_error": "In our tests of r²SCAN on 200 measured infrared and Raman lines of 41 crystals, half of the frequencies were within 1.6% and nine in ten within 7%, soft ones worst, but no intensity was compared with a measurement; none of those tests was on a magnet."}, "notes": ["In our tests HSE06's electronic permittivity was 5% below the measured one in MnO, and 7 to 25% below PBEsol+U's in four oxides.", "By symmetry, the optical modes are 6A, seen in Raman spectra alone; and 9B1 + 8B2 + 10B3, seen in both Raman and infrared spectra.", "Only a few kinds of bond are examined in naming a mode's motion, so it may also stretch others.", "The lines are at their harmonic, transverse frequencies, and a negative one is imaginary. Stability away from Γ wasn't calculated. Intensities are areas, averaged over directions and for a mole of the formula as it's written. A relative one has the largest as 100, and is null where symmetry forbids the line. Brackets give the direction of the field that is absorbed. Only the main shares of the kinetic energy are given.", "The remaining notes are on the crystal's structure and ground state.", "r²SCAN+U can choose the wrong magnetic order, or give one to a crystal that really has none.", "A U can give moments to a compound with one d electron that really has none, as it does the metal SrVO₃, and VO₂, whose ions really pair."], "caution": "Some of these results are doubtful; see the notes after them.", "structure": {"cell": {"a": 5.329, "b": 9.01, "c": 5.727}, "sites": [["Ti", "2a", 0, 0, 0], ["Ti", "4k", 0.25, 0.25, 0.7541], ["V", "2d", 0, 0, 0.5], ["O", "4g", 0, 0.2217, 0], ["O", "4h", 0, 0.2113, 0.5], ["O", "8l", 0.2388, 0.0347, 0.7508]], "relaxed_in": "r²SCAN+U (U = 1.4 eV on Ti and 1 eV on V)", "starting_structure": "a calculated one from the Alexandria database"}, "values": {"infrared_active_lines": 27, "strongest_line_cm-1": 263, "its_intensity_km_per_mol": 3359, "total_intensity_km_per_mol": 21186, "highest_polar_longitudinal_frequency_cm-1": 822, "lines": [{"frequency_cm-1": -18, "symmetry": "B3 (∥ a)", "relative_intensity": 18, "raman_active": true, "kinetic_energy": "Ti 73%, V 20%"}, {"frequency_cm-1": 60, "symmetry": "B1 (∥ c)", "relative_intensity": 60, "raman_active": true, "kinetic_energy": "Ti 78%", "motion": "stretches Ti–O"}, {"frequency_cm-1": 123, "symmetry": "B2 (∥ b)", "relative_intensity": 30, "raman_active": true, "kinetic_energy": "Ti 74%, V 16%"}, {"frequency_cm-1": 129, "symmetry": "B3 (∥ a)", "relative_intensity": 5, "raman_active": true, "kinetic_energy": "Ti 38%, O 32%, V 30%"}, {"frequency_cm-1": 152, "symmetry": "B3 (∥ a)", "relative_intensity": 79, "raman_active": true, "kinetic_energy": "Ti 54%, O 42%"}, {"frequency_cm-1": 191, "symmetry": "B3 (∥ a)", "relative_intensity": 12, "raman_active": true, "kinetic_energy": "O 59%, Ti 30%"}, {"frequency_cm-1": 263, "symmetry": "B1 (∥ c)", "relative_intensity": 100, "raman_active": true, "kinetic_energy": "O 61%, Ti 25%"}, {"frequency_cm-1": 263, "symmetry": "B3 (∥ a)", "relative_intensity": 0, "raman_active": true, "kinetic_energy": "O 90%"}, {"frequency_cm-1": 293, "symmetry": "B2 (∥ b)", "relative_intensity": 3, "raman_active": true, "kinetic_energy": "Ti 43%, V 42%"}, {"frequency_cm-1": 323, "symmetry": "A", "relative_intensity": null, "raman_active": true, "kinetic_energy": "Ti 69%, O 31%"}, {"frequency_cm-1": 333, "symmetry": "B1 (∥ c)", "relative_intensity": 47, "raman_active": true, "kinetic_energy": "O 81%, Ti 19%"}, {"frequency_cm-1": 352, "symmetry": "B3 (∥ a)", "relative_intensity": 5, "raman_active": true, "kinetic_energy": "O 94%", "motion": "stretches Ti–O"}, {"frequency_cm-1": 355, "symmetry": "B2 (∥ b)", "relative_intensity": 70, "raman_active": true, "kinetic_energy": "O 67%, Ti 30%"}, {"frequency_cm-1": 370, "symmetry": "B1 (∥ c)", "relative_intensity": 32, "raman_active": true, "kinetic_energy": "O 70%, V 28%"}, {"frequency_cm-1": 371, "symmetry": "B2 (∥ b)", "relative_intensity": 68, "raman_active": true, "kinetic_energy": "O 76%, Ti 24%", "motion": "stretches Ti–O"}, {"frequency_cm-1": 412, "symmetry": "B3 (∥ a)", "relative_intensity": 0, "raman_active": true, "kinetic_energy": "O 97%"}, {"frequency_cm-1": 416, "symmetry": "B1 (∥ c)", "relative_intensity": 3, "raman_active": true, "kinetic_energy": "O 77%, V 16%"}, {"frequency_cm-1": 454, "symmetry": "A", "relative_intensity": null, "raman_active": true, "kinetic_energy": "O 89%", "motion": "stretches Ti–O"}, {"frequency_cm-1": 466, "symmetry": "B2 (∥ b)", "relative_intensity": 6, "raman_active": true, "kinetic_energy": "O 84%, Ti 16%"}, {"frequency_cm-1": 485, "symmetry": "A", "relative_intensity": null, "raman_active": true, "kinetic_energy": "O 83%, Ti 17%", "motion": "stretches V–O"}, {"frequency_cm-1": 490, "symmetry": "B1 (∥ c)", "relative_intensity": 0, "raman_active": true, "kinetic_energy": "O 96%", "motion": "stretches Ti–O"}, {"frequency_cm-1": 512, "symmetry": "B2 (∥ b)", "relative_intensity": 4, "raman_active": true, "kinetic_energy": "O 66%, Ti 31%", "motion": "stretches Ti–O"}, {"frequency_cm-1": 528, "symmetry": "B2 (∥ b)", "relative_intensity": 13, "raman_active": true, "kinetic_energy": "O 47%, Ti 33%, V 20%", "motion": "stretches V–O"}, {"frequency_cm-1": 533, "symmetry": "B1 (∥ c)", "relative_intensity": 13, "raman_active": true, "kinetic_energy": "O 100%", "motion": "stretches Ti–O"}, {"frequency_cm-1": 534, "symmetry": "B3 (∥ a)", "relative_intensity": 48, "raman_active": true, "kinetic_energy": "O 78%, Ti 16%", "motion": "stretches Ti–O"}, {"frequency_cm-1": 546, "symmetry": "B2 (∥ b)", "relative_intensity": 8, "raman_active": true, "kinetic_energy": "O 96%", "motion": "stretches Ti–O"}, {"frequency_cm-1": 568, "symmetry": "B3 (∥ a)", "relative_intensity": 3, "raman_active": true, "kinetic_energy": "O 98%", "motion": "stretches Ti–O"}, {"frequency_cm-1": 576, "symmetry": "A", "relative_intensity": null, "raman_active": true, "kinetic_energy": "O 99%"}, {"frequency_cm-1": 600, "symmetry": "B1 (∥ c)", "relative_intensity": 2, "raman_active": true, "kinetic_energy": "O 66%, Ti 20%"}, {"frequency_cm-1": 607, "symmetry": "B3 (∥ a)", "relative_intensity": 0, "raman_active": true, "kinetic_energy": "O 63%, Ti 29%", "motion": "stretches Ti–O"}, {"frequency_cm-1": 639, "symmetry": "A", "relative_intensity": null, "raman_active": true, "kinetic_energy": "O 97%", "motion": "stretches V–O"}, {"frequency_cm-1": 648, "symmetry": "A", "relative_intensity": null, "raman_active": true, "kinetic_energy": "O 100%", "motion": "stretches Ti–O"}, {"frequency_cm-1": 789, "symmetry": "B1 (∥ c)", "relative_intensity": 2, "raman_active": true, "kinetic_energy": "O 96%", "motion": "stretches Ti–O"}]}, "ground_state": {"method": "r²SCAN+U", "program": "dft", "energy_above_hull_meV_per_atom": 109, "magnetic_order": "ferromagnetic", "kind_of_order_is_decided_in_this_method": false}, "notes_on_the_results": {"notes": ["The Born charges, as means over directions and each element's atoms, are 5.72 for Ti, 4.48 for V and −2.70 for O. A line's dipole needn't follow from the mean Born charges, since their principal values run from 2.67 to 9.12 for Ti, from 2.73 to 5.51 for V and from −4.98 to −1.12 for O.", "The lowest vibration at Γ, at 18i cm⁻¹, is too near zero to tell whether the crystal would distort.", "The remaining notes are on the crystal's structure and ground state.", "The magnetic order is undecided, since the lowest states are too close to rank with confidence.", "The gap depends on the order: in r²SCAN+U and on the same k-points, another state, with opposed spins and no net moment, has a gap that is 0.09 eV wider."]}, "run_times": {"this_property": ["r²SCAN+U finite-difference Γ-point phonons with their ground state, 2 runs (12 atoms, spin-polarised): 7.3 min (180 k-points) and 24 min (700 k-points) on 16 vCPUs (AMD EPYC).", "r²SCAN+U single point with Berry-phase polarisation, 22 runs (12 atoms, 7×7×7 k-mesh, spin-polarised): 31 s to 1.9 min each on 16 vCPUs (AMD EPYC), summing to 26 min.", "HSE06 single point (12 atoms, 60 k-points, spin-polarised): 1.9 min on 16 vCPUs (AMD EPYC).", "HSE06 DFPT permittivity and Born charges with their ground state (12 atoms, 60 k-points, spin-polarised): 12 min on 32 vCPUs (AMD EPYC).", "Together these used 22 vCPU-hours."]}}